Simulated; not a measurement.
{"material": "amorphous Ga₂₇Si₁₉Sb₈Te₄₆", "nominal_atomic_percent": {"Ga": 27.0, "Sb": 8.0, "Si": 19.0, "Te": 46.0}, "how_its_cells_were_made": "A learned potential (a NEP) cooled 6 melts of about 100 atoms (starting temperature 1200 K) at 0.7 K/ps, under 0.3 GPa, and another, PET-MAD, annealed them. VASP, in r²SCAN+rVV10 without spin, then relaxed each glass's atoms and volume at 0 K. The melts were cooled under a load, which was chosen to bring six trial glasses near their measured densities. So fast a quench leaves more disorder than a real glass has, and the composition may really crystallise or unmix.", "cell": "Number 1 of 6. One cell's values scatter about the glass's.", "atoms_in_the_cell": {"Ga": 26, "Sb": 8, "Si": 19, "Te": 45}, "structure": {"method": "A learned potential's quench, last relaxed in r²SCAN+rVV10 by our DFT code.", "cubic_cell_side_angstrom": 14.412, "positions_angstrom": {"Ga": [[3.5, 7.24, 13.8], [9.82, 10.08, 1.33], [2.22, 13.32, 8.37], [12.99, 8.06, 2.98], [10.51, 1.25, 7.29], [0.77, 10.06, 10.81], [9.84, 8.18, 4.96], [12.81, 11.58, 0.04], [5.51, 12.76, 4.5], [10.48, 11.91, 7.37], [6.61, 2.1, 3.3], [12.84, 4.66, 14.41], [9.66, 3.25, 1.58], [4.66, 9.39, 6.09], [1.72, 4.23, 12.82], [10.28, 2.23, 10.47], [2.47, 6.31, 7.27], [11.55, 10.69, 10.85], [8.62, 8.81, 8.88], [6.3, 4.9, 0.48], [10.02, 5.14, 7.55], [9.22, 13.79, 11.28], [12.5, 8.23, 8.03], [12.54, 4.46, 9.64], [1.52, 11.55, 3.31], [4.4, 1.12, 6.66]], "Sb": [[7.27, 3.6, 12.68], [3.07, 13.09, 12.23], [13.91, 1.1, 13.46], [5.91, 11.35, 13.2], [4.7, 4.8, 4.98], [2.39, 1.54, 12.67], [5.17, 10.47, 10.46], [4.91, 3.35, 11.0]], "Si": [[2.58, 1.29, 3.2], [13.48, 2.64, 1.14], [9.61, 11.53, 11.87], [4.3, 3.73, 1.13], [4.33, 3.45, 7.22], [4.36, 2.84, 3.27], [2.27, 5.7, 4.91], [3.14, 12.48, 4.86], [1.89, 6.72, 1.16], [2.57, 0.29, 5.33], [3.51, 14.28, 1.51], [14.25, 13.43, 0.55], [8.07, 9.93, 12.6], [2.12, 4.42, 0.84], [2.07, 12.87, 0.22], [6.48, 1.42, 13.86], [2.32, 7.48, 3.41], [4.22, 1.61, 0.11], [1.05, 2.94, 2.34]], "Te": [[7.04, 10.77, 5.54], [2.11, 10.51, 1.01], [6.65, 13.94, 12.15], [6.95, 8.25, 10.94], [12.65, 5.7, 7.26], [2.15, 3.97, 8.43], [12.54, 1.86, 9.09], [12.1, 10.48, 2.42], [6.29, 4.15, 8.73], [2.64, 11.04, 6.87], [10.32, 4.85, 14.09], [0.79, 12.72, 10.57], [9.39, 8.26, 13.98], [8.06, 9.22, 3.23], [10.74, 13.73, 5.58], [4.51, 8.66, 3.58], [12.35, 12.37, 9.09], [14.13, 13.53, 3.07], [3.01, 9.59, 12.15], [9.47, 3.23, 5.96], [4.53, 14.25, 8.97], [8.2, 11.36, 8.66], [11.59, 9.82, 6.1], [0.58, 9.03, 4.43], [0.54, 0.14, 6.8], [7.77, 4.61, 2.85], [10.89, 8.25, 10.08], [11.67, 2.06, 2.77], [13.84, 5.17, 11.91], [13.24, 9.7, 12.6], [8.54, 0.76, 9.1], [0.27, 4.19, 4.42], [9.9, 4.83, 10.21], [11.23, 6.36, 3.79], [5.89, 7.53, 0.25], [6.77, 0.52, 5.51], [10.48, 1.13, 12.78], [8.12, 1.0, 1.37], [10.14, 12.31, 14.32], [0.55, 8.42, 8.81], [5.58, 12.83, 1.89], [8.29, 7.09, 6.86], [13.85, 7.14, 0.68], [4.61, 7.63, 8.02], [3.41, 5.79, 11.51]]}}, "density": {"method": "The volume that VASP's r²SCAN+rVV10 gave after the learned potential's quench.", "known_error": "It was about 4% under the measured density in 32 chalcogenide glasses and films.", "g_per_cm3": 5.03}, "thermal_conductivity": {"method": "Calculated by the harmonic theory of Allen and Feldman, in r²SCAN+rVV10 without spin, by our plane-wave PAW DFT code. That relaxed the cell's atoms again at its volume, to 0.003 eV/Å, and found its force constants by perturbation theory, at 420 eV and Γ. They were interpolated to 4×4×4 wavevectors, with the long-ranged forces of the Born charges. A mode's diffusivity sums its couplings to the others by the heat flux, and we gave that sum's delta function a Gaussian's standard deviation of 0.42 meV, which is four spacings of the lower half of the modes. The modes have Bose–Einstein statistics, and the structure is frozen at every temperature. Anharmonicity, the long free paths of sound waves, any electrons' heat and a film's interfaces are left out.", "known_error": "It usually reads low, and it failed its check on changes. For about 35 chalcogenide glasses and films at room temperature, it gave a median of about 0.75 of the measured value, and 0.6 to 1.15 for eight in ten. Most bulk selenides read about 0.7, as did Ge₂Sb₂Te₅, the best-measured film, while one laboratory's films and two Te-rich glasses mostly read high. It followed the changes among bulk Ge–Ga–Se glasses, but among like tellurides it did worse than assuming none. Other temperatures are unchecked, and many such glasses soften or crystallise below 600 K.", "at_300_k_w_per_m_k": 0.158, "along_x_y_and_z_at_300_k_w_per_m_k": [0.146, 0.179, 0.149], "by_temperature_w_per_m_k": {"100 K": 0.145, "150 K": 0.152, "200 K": 0.156, "250 K": 0.157, "300 K": 0.158, "400 K": 0.159, "500 K": 0.159, "600 K": 0.16}}, "dielectric_response": {"method": "Perturbation theory in r²SCAN+rVV10 by our DFT code, on one shifted k-point, with the ions' part from the harmonic modes at Γ. One soft mode can dominate that part in a cell.", "known_error": "These weren't checked against measurements, and defect levels in a quenched cell's gap can inflate them. In 99 chalcogenide cells the electronic constant was a median 6% above that of a method in VASP, and the static one 9%. In this cell, the program warned that the k-points may be too few for this response.", "electronic_dielectric_constant": 13.3, "static_dielectric_constant": 19.9, "mean_born_charges_e": {"Ga": 2.33, "Sb": 0.75, "Si": 0.54, "Te": -1.71}}, "run_times": ["r²SCAN+rVV10 relaxation, perturbation theory with a field and Allen–Feldman sums in our DFT code (98 atoms): 3,102 s on 16 vCPUs (AMD EPYC)."]}